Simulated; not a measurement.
{"material": "amorphous SiO₂/largely crystalline HfO₂ with an oxide layer of 75% V and 25% Lu", "family": "dipole layers between amorphous silica and largely crystalline hafnia", "design": {"dopant": "Lu", "codopant": "V", "share": 75}, "added_cations_1e14_per_cm2": {"Lu": 1.81, "V": 5.44}, "method": "Learned potentials made this structure. NEP89 quenched the two films, and PET-MAD relaxed them, and then, with every mass set to 25 u, melted the middle of the stack at 5000 K, held it at 3200 K for 4.5 ps, cooled it to 1400 K in 9 ps and then to 100 K, and relaxed it. r²SCAN at 500 eV (PAW, Γ point, dipole correction) then relaxed it for up to 12 steps, towards 0.12 eV/Å. Atoms tagged 0 stayed where the potentials put them, and those tagged 2 moved as one body. The undoped stacks' and crystalline oxides' values were calculated beforehand in the DFT code, with the same PAW files. A threshold shift is the vacuum step of a blank, which is the same stack with a layer of HfO₂, less this stack's.", "check_against_measurements": "This method missed its check: for six elements, differences between mean shifts were 0.32 V off, where 0.25 was allowed and predicting no change gives 0.44. That supports a large change's direction, and not its size. The other quantities are unchecked. No measured shift was compared for Lu. No measured shift was compared for V.", "limits": "There is no silicon channel, gate metal or fixed charge, and the layer was put at the interface by hand. The potentials have no explicit long-range electrostatics. PET-MAD's energies favour large dipoles more than r²SCAN's do, so it probably exaggerates differences between layers. The slab's free faces can set its gap. The melt's height is fixed by an assumed volume for each oxide, which the added thickness mostly repeats.", "note": "This is one small glass. Its step scatters from glass to glass by 0.6 to 1.2 V, depending on the layer, so only the mean of many is a prediction. A state's shares are as the DFT code divides it among the atoms, and another division would give other shares.", "zero_of_the_shifts": "The blank only adds HfO₂ to HfO₂, which should shift nothing, yet its vacuum step lies 0.26 ± 0.05 V from that of the stack with no layer, for an unknown cause. So the zero of these shifts is unsure by about that much, and those from the blank were mostly more negative than the measured ones. This layer's mean shift is negative from the blank and positive from the stack with no layer, so the calculation doesn't show which way it moves a threshold.", "threshold_shift_of_all_cells_V": {"mean": -0.112, "standard_error": 0.066, "cells": 127, "mean_from_the_stack_with_no_layer": 0.15}, "r2SCAN": {"vacuum_step_hafnia_less_silica_eV": -1.521, "slab_gap_eV": 1.758, "highest_filled_state_shares": {"Si": 0.0, "O": 0.95, "Hf": 0.04, "V": 0.0, "Lu": 0.0}, "lowest_empty_state_shares": {"Si": 0.0, "O": 0.25, "Hf": 0.03, "V": 0.72, "Lu": 0.0}, "threshold_shift_V": -0.561, "largest_force_left_eV_per_angstrom": 0.065, "dopants": {"Lu": {"effective_coordination_number": 5.07, "oxygen_bond_angstrom": 2.206, "share_of_its_oxygens_on_Si": 0.42, "share_of_its_oxygens_on_Hf": 0.67}, "V": {"effective_coordination_number": 3.85, "oxygen_bond_angstrom": 1.712, "share_of_its_oxygens_on_Si": 0.17, "share_of_its_oxygens_on_Hf": 0.83}}, "Si_O_Si_bridges": 44, "oxygens_on_one_Si": 8, "O_O_bonds": 0}, "structure_from_the_learned_potentials": {"cell_angstrom": [10.5, 10.5, 30.0], "elements": "Si Si Si O O Si O Si O O O O O Si O Si O Si O O O Si O O Si O O O O O Si Si Si O Si Si O Si O O O O Si O Si O O O O O Si Si O O O Si Si O O O Si O O Si O O O O O O O O Hf O O O Hf O O O O O O O O O O O Hf Hf O O O O Hf O Hf Hf Hf Hf Hf O O O O Hf O Hf O Hf Hf O O O O Hf O O Hf O Hf Hf Hf O O Hf Hf O Hf Hf O O O O Hf O O O O O O O O O O V O O O Lu O V O V O O O O O Lu O O V V O V O O O O", "tags": "10000010011110101010001000001111110011000001101000111111111011110110100012221221221222211111122111212121121212221121112221122111221221211122122111111111111111111111111111", "positions_angstrom": [[4.734, 6.114, 11.899], [4.351, 6.326, 8.96], [2.448, 8.462, 8.111], [2.838, 4.144, 6.271], [7.627, 9.33, 5.413], [5.653, 1.527, 7.86], [5.193, 0.692, 9.156], [7.677, 0.293, 6.108], [6.146, 0.677, 6.541], [8.466, 2.792, 19.272], [8.5, 5.723, 12.59], [3.897, 6.296, 10.518], [4.911, 7.526, 12.622], [7.079, 5.138, 6.213], [8.545, 8.254, 13.126], [1.261, 4.443, 6.521], [2.469, 3.713, 10.079], [0.442, 7.311, 6.462], [4.22, 9.422, 10.948], [1.574, 8.473, 6.728], [0.241, 3.421, 5.72], [9.214, 2.897, 6.036], [8.041, 3.872, 10.731], [8.537, 1.519, 5.377], [8.112, 7.9, 6.043], [5.745, 7.101, 8.802], [7.882, 7.853, 7.664], [10.353, 6.924, 7.912], [0.049, 3.33, 10.575], [0.61, 8.928, 13.01], [0.291, 7.226, 9.526], [9.777, 8.8, 12.074], [7.712, 5.355, 11.23], [0.76, 5.829, 10.201], [7.291, 6.694, 8.653], [4.309, 4.074, 6.95], [5.767, 10.039, 12.989], [8.319, 6.775, 13.831], [3.362, 9.729, 8.459], [4.557, 2.524, 7.262], [8.149, 4.062, 5.652], [8.451, 0.153, 7.525], [8.473, 1.536, 8.394], [9.952, 7.899, 10.752], [3.91, 10.46, 9.775], [7.405, 5.312, 7.805], [1.462, 8.332, 9.38], [3.285, 7.091, 8.025], [7.002, 2.208, 8.464], [9.685, 7.836, 5.609], [4.56, 9.115, 12.521], [9.118, 2.68, 10.956], [8.04, 6.427, 10.04], [4.11, 4.993, 12.914], [8.945, 2.193, 12.496], [1.851, 8.678, 14.036], [3.122, 2.534, 10.932], [8.933, 1.452, 9.923], [9.104, 10.182, 11.75], [4.376, 4.826, 8.384], [4.289, 3.389, 12.721], [6.148, 5.478, 11.488], [4.71, 2.948, 11.186], [1.019, 4.308, 9.736], [0.984, 4.418, 8.14], [2.862, 1.086, 10.304], [3.196, 9.293, 13.4], [9.368, 2.627, 7.634], [1.71, 9.376, 15.532], [7.318, 6.586, 5.479], [1.026, 5.926, 5.883], [5.529, 4.662, 6.024], [7.44, 3.05, 17.252], [3.799, 6.419, 22.801], [6.286, 1.173, 24.56], [3.799, 9.919, 22.802], [1.502, 9.667, 20.541], [6.328, 6.42, 22.603], [1.081, 6.415, 22.624], [2.779, 0.551, 20.079], [6.285, 4.67, 24.557], [3.486, 1.165, 24.62], [8.602, 9.936, 19.359], [8.726, 8.167, 24.623], [1.04, 4.666, 24.58], [6.286, 8.176, 24.553], [9.055, 2.912, 22.808], [5.227, 1.316, 20.917], [6.716, 9.577, 20.547], [1.084, 6.586, 20.546], [5.329, 8.172, 20.971], [4.922, 7.934, 16.332], [1.46, 1.1, 17.341], [6.328, 9.926, 22.599], [2.338, 6.416, 24.203], [9.44, 0.658, 14.684], [8.993, 8.121, 18.561], [6.181, 6.31, 20.476], [10.173, 1.164, 23.103], [1.7, 3.287, 16.987], [7.579, 9.917, 24.188], [0.773, 2.568, 15.426], [1.082, 9.917, 22.622], [0.299, 3.627, 18.292], [10.403, 4.908, 20.955], [2.337, 2.915, 24.203], [10.375, 8.249, 20.89], [10.17, 4.664, 23.106], [7.652, 4.887, 20.43], [7.578, 6.417, 24.19], [2.337, 9.916, 24.204], [9.055, 9.915, 22.806], [5.962, 2.634, 18.733], [1.229, 9.23, 18.465], [6.33, 2.915, 22.6], [6.639, 3.064, 20.568], [5.769, 4.017, 16.309], [7.661, 7.757, 20.112], [7.578, 2.913, 24.189], [3.486, 8.166, 24.62], [4.917, 4.669, 23.084], [9.432, 4.685, 19.21], [4.314, 1.212, 19.121], [1.083, 2.91, 22.621], [3.801, 2.918, 22.804], [5.784, 9.484, 16.897], [9.776, 2.82, 14.281], [1.896, 7.042, 14.198], [4.916, 8.17, 23.082], [4.918, 1.169, 23.083], [9.614, 9.205, 16.834], [1.042, 8.168, 24.58], [8.724, 4.663, 24.621], [8.553, 1.17, 17.429], [10.171, 8.167, 23.105], [5.165, 4.526, 20.951], [10.362, 0.979, 20.652], [8.26, 3.123, 15.418], [1.042, 1.168, 24.58], [8.728, 1.163, 24.622], [3.15, 5.022, 17.228], [9.056, 6.416, 22.811], [3.485, 4.668, 24.618], [3.425, 2.629, 15.828], [0.286, 4.535, 13.592], [2.011, 10.065, 17.159], [7.731, 1.106, 20.906], [2.609, 5.462, 19.745], [2.795, 2.681, 12.558], [6.243, 6.282, 16.605], [0.989, 5.121, 16.067], [8.83, 0.02, 16.153], [3.734, 10.295, 17.441], [3.75, 4.774, 18.729], [2.475, 8.036, 20.716], [5.815, 10.147, 18.866], [3.335, 2.996, 18.66], [7.967, 4.91, 17.678], [5.789, 1.336, 16.321], [7.756, 0.064, 13.223], [10.216, 6.55, 18.828], [5.253, 5.822, 18.693], [8.97, 1.104, 19.736], [5.033, 2.649, 15.553], [5.296, 2.728, 13.801], [0.66, 5.821, 14.621], [7.276, 8.026, 17.515], [7.333, 9.933, 15.517], [9.648, 6.652, 14.808], [7.039, 6.555, 14.702]]}, "structure_after_r2SCAN": {"cell_angstrom": [10.5, 10.5, 30.0], "elements": "Si Si Si O O Si O Si O O O O O Si O Si O Si O O O Si O O Si O O O O O Si Si Si O Si Si O Si O O O O Si O Si O O O O O Si Si O O O Si Si O O O Si O O Si O O O O O O O O Hf O O O Hf O O O O O O O O O O O Hf Hf O O O O Hf O Hf Hf Hf Hf Hf O O O O Hf O Hf O Hf Hf O O O O Hf O O Hf O Hf Hf Hf O O Hf Hf O Hf Hf O O O O Hf O O O O O O O O O O V O O O Lu O V O V O O O O O Lu O O V V O V O O O O", "tags": "10000010011110101010001000001111110011000001101000111111111011110110100012221221221222211111122111212121121212221121112221122111221221211122122111111111111111111111111111", "positions_angstrom": [[4.793, 6.129, 11.896], [4.351, 6.326, 8.96], [2.448, 8.462, 8.111], [2.838, 4.144, 6.271], [7.627, 9.33, 5.413], [5.653, 1.527, 7.86], [5.212, 0.688, 9.152], [7.677, 0.293, 6.108], [6.146, 0.677, 6.541], [8.655, 2.83, 19.179], [8.628, 5.739, 12.539], [3.932, 6.298, 10.527], [5.0, 7.543, 12.603], [7.079, 5.138, 6.213], [8.712, 8.286, 13.104], [1.261, 4.443, 6.521], [2.491, 3.707, 10.073], [0.442, 7.311, 6.462], [4.312, 9.418, 10.918], [1.574, 8.473, 6.728], [0.241, 3.421, 5.72], [9.214, 2.897, 6.036], [8.077, 3.892, 10.705], [8.537, 1.519, 5.377], [8.112, 7.9, 6.043], [5.745, 7.101, 8.802], [7.882, 7.853, 7.664], [10.353, 6.924, 7.912], [0.085, 3.322, 10.57], [0.793, 8.914, 12.948], [0.306, 7.222, 9.516], [9.928, 8.828, 12.056], [7.771, 5.375, 11.221], [0.781, 5.83, 10.198], [7.291, 6.694, 8.653], [4.309, 4.074, 6.95], [5.937, 10.041, 12.913], [8.503, 6.799, 13.78], [3.362, 9.729, 8.459], [4.557, 2.524, 7.262], [8.149, 4.062, 5.652], [8.451, 0.153, 7.525], [8.473, 1.536, 8.394], [9.981, 7.909, 10.738], [3.934, 10.453, 9.766], [7.405, 5.312, 7.805], [1.476, 8.327, 9.382], [3.285, 7.091, 8.025], [7.002, 2.208, 8.464], [9.685, 7.836, 5.609], [4.701, 9.137, 12.481], [9.143, 2.698, 10.935], [8.065, 6.449, 10.029], [4.157, 5.003, 12.896], [8.999, 2.235, 12.486], [2.028, 8.714, 13.987], [3.161, 2.535, 10.919], [8.932, 1.458, 9.924], [9.312, 10.241, 11.759], [4.376, 4.826, 8.384], [4.361, 3.408, 12.673], [6.213, 5.483, 11.52], [4.747, 2.972, 11.13], [1.045, 4.309, 9.732], [0.984, 4.418, 8.14], [2.896, 1.076, 10.316], [3.363, 9.375, 13.378], [9.368, 2.627, 7.634], [1.876, 9.42, 15.475], [7.318, 6.586, 5.479], [1.026, 5.926, 5.883], [5.529, 4.662, 6.024], [7.662, 3.074, 17.156], [3.992, 6.473, 22.694], [6.479, 1.227, 24.453], [3.992, 9.972, 22.695], [1.726, 9.713, 20.448], [6.522, 6.473, 22.496], [1.274, 6.469, 22.517], [3.003, 0.583, 19.969], [6.478, 4.724, 24.45], [3.68, 1.219, 24.514], [8.8, 10.006, 19.267], [8.919, 8.221, 24.516], [1.234, 4.72, 24.473], [6.479, 8.23, 24.446], [9.249, 2.966, 22.701], [5.432, 1.372, 20.808], [6.927, 9.63, 20.455], [1.306, 6.628, 20.442], [5.541, 8.226, 20.862], [5.161, 7.953, 16.308], [1.685, 1.133, 17.275], [6.521, 9.98, 22.492], [2.531, 6.47, 24.096], [9.705, 0.688, 14.612], [9.266, 8.174, 18.534], [6.41, 6.367, 20.383], [10.366, 1.218, 22.996], [1.912, 3.326, 16.941], [7.772, 9.971, 24.081], [1.021, 2.613, 15.364], [1.276, 9.971, 22.515], [0.493, 3.616, 18.229], [10.61, 4.962, 20.86], [2.531, 2.969, 24.096], [10.569, 8.306, 20.721], [10.364, 4.718, 22.999], [7.865, 4.928, 20.335], [7.772, 6.471, 24.083], [2.531, 9.97, 24.097], [9.248, 9.969, 22.699], [6.141, 2.717, 18.631], [1.473, 9.248, 18.383], [6.524, 2.969, 22.493], [6.836, 3.114, 20.466], [6.003, 4.069, 16.197], [7.886, 7.812, 20.043], [7.772, 2.967, 24.082], [3.679, 8.22, 24.512], [5.11, 4.723, 22.977], [9.649, 4.725, 19.12], [4.529, 1.257, 19.016], [1.276, 2.964, 22.514], [3.994, 2.972, 22.697], [6.041, 9.493, 16.831], [10.027, 2.828, 14.208], [2.105, 7.082, 14.168], [5.109, 8.224, 22.975], [5.111, 1.222, 22.976], [9.856, 9.252, 16.792], [1.235, 8.222, 24.473], [8.918, 4.717, 24.514], [8.781, 1.203, 17.352], [10.365, 8.22, 22.998], [5.369, 4.581, 20.843], [10.578, 1.035, 20.554], [8.537, 3.165, 15.351], [1.235, 1.222, 24.473], [8.921, 1.217, 24.515], [3.391, 5.051, 17.167], [9.249, 6.47, 22.704], [3.678, 4.722, 24.511], [3.671, 2.625, 15.848], [0.515, 4.576, 13.542], [2.245, 10.104, 17.084], [7.942, 1.162, 20.842], [2.841, 5.511, 19.674], [2.874, 2.679, 12.553], [6.499, 6.311, 16.578], [1.202, 5.162, 16.032], [9.083, 0.054, 16.08], [3.976, 10.351, 17.322], [3.986, 4.803, 18.669], [2.682, 8.084, 20.673], [6.04, 10.202, 18.779], [3.52, 3.042, 18.614], [8.181, 4.941, 17.588], [6.101, 1.415, 16.213], [7.915, 0.141, 13.186], [10.455, 6.566, 18.722], [5.478, 5.872, 18.611], [9.172, 1.158, 19.662], [5.257, 2.693, 15.474], [5.426, 2.769, 13.712], [0.871, 5.856, 14.581], [7.538, 8.076, 17.472], [7.581, 9.962, 15.447], [9.843, 6.665, 14.74], [7.221, 6.587, 14.648]]}, "run_times": ["melt and quench of 2 cells with the learned potential PET-MAD, 64 runs (170 atoms): 2,165 to 5,495 s each on 4 vCPUs (AMD EPYC, Intel Xeon).", "r²SCAN relaxation, 128 runs (170 atoms): 115 to 897 s each on 16 vCPUs (AMD EPYC, Intel Xeon).", "HSE06 single point, 4 runs (170 atoms): 672 to 1,406 s each on 16 vCPUs (AMD EPYC, Intel Xeon)."]}